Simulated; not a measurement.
{"formula": "VB2", "space_group": "P6/mmm", "property": "the elastic constants, and the bulk, shear and Young's moduli", "method": {"name": "small strains, starting from the crystal as relaxed in LDA", "program": "our DFT code", "run_in": "LDA", "as_run": ["Our DFT code strained the relaxed crystal, in LDA."], "in_general": "The cell is strained slightly along each independent direction, its atoms are relaxed, and the elastic constants are read from the stresses, in the ground state's own method and magnetic order. The moduli are Hill's means for a dense polycrystal at 0 K. They say how a perfect crystal gives at first, and nothing of when it yields or breaks. Our DFT code, VASP or ABINIT gives the forces and stresses, and our own scripts fit the constants to them. Outside our DFT code they also relax the atoms, and they correct VASP's stress for its cutoff."}, "notes": ["Our DFT code strained the relaxed crystal, in LDA."], "values": {"bulk_modulus_in_GPa": 316, "shear_modulus_in_GPa": 268, "Young's_modulus_in_GPa": 627}, "structure": {"cell": {"a": 2.958, "c": 2.962}, "sites": [["V", "1a", 0, 0, 0], ["B", "2d", "1/3", "2/3", 0.5]], "relaxed_in": "LDA", "starting_structure": "a measured one from the Crystallography Open Database"}, "notes_on_the_results": {"notes": ["Elastic constants in GPa (atoms relaxed under strains of about 2%, x along a and y in the plane of a and b): C₁₁ = 743, C₁₂ = 134, C₁₃ = 144, C₃₃ = 540, C₄₄ = 256.", "A polycrystal, by Hill's mean: bulk modulus 316 GPa, shear modulus 268 GPa, Young's modulus 627 GPa, Poisson's ratio 0.17."]}, "run_times": {"this_calculation": ["Our DFT code, LDA relaxation in a fixed cell for the elastic constants, 2 runs (3 atoms, 25×25×25 k-mesh, 1 step): 3 to 4 s each on 4 vCPUs (AMD EPYC).", "Our DFT code, LDA relaxation in a fixed cell for the elastic constants, 2 runs (3 atoms, 25×25×25 k-mesh): 9 s (3 steps) and 28 s (4 steps) on 16 vCPUs.", "Together these used 10 vCPU-minutes."]}}